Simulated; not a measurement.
{"formula": "CsLiCl2F8", "space_group": "C2/m", "property": "refractive index and optical absorption", "method": {"name": "r²SCAN by independent particles, moved to HSE06's gap, without excitons, local fields, phonons or spin–orbit coupling", "program": "dft", "known_error": "In our tests on 54 crystals with direct gaps over 1.2 eV, it missed the refractive index measured below the gap by 3% on average, while Abbe numbers were about a quarter too high, and absorption near the edge was often only half the measured."}, "notes": ["Local fields, which are strong in a molecule or a molecular ion, would lower the index most along its bonds, and can halve the birefringence.", "The onsets rest on HSE06's gap, which is too narrow in such halides, and leave out excitons, which lower a real edge and so take back part of that error. In our tests on five, that gap lay from 1.5 eV under the measured edge of absorption to 0.3 above it.", "Coordinates of k are in the reciprocal axes of the conventional cell.", "The remaining notes are on the crystal's structure and ground state.", "The gap of a halide in r²SCAN is typically 25 to 35% too narrow, by our tests."], "structure": {"cell": {"a": 7.177, "b": 6.223, "c": 8.837, "beta": 93.64}, "sites": [["Cs", "2a", 0, 0, 0], ["Li", "2c", 0, 0, 0.5], ["Cl", "4i", 0.445, 0, 0.694], ["F", "4i", 0.2733, 0, 0.5371], ["F", "4i", 0.3899, 0, 0.1401], ["F", "8j", 0.0505, 0.208, 0.3106]], "relaxed_in": "r²SCAN", "starting_structure": "a calculated one from the Alexandria database"}, "values": {"refractive_index_at_long_wavelengths": 1.65, "electronic_permittivity": 2.73, "refractive_index_at_589_nm": 1.68, "refractive_index_at_589_nm_by_polarisation": {"at 38° from a": 1.37, "at 42° from c": 1.81, "along b": 1.83}, "birefringence_at_long_wavelengths": 0.422, "birefringence_at_589_nm": 0.458, "abbe_number": 32, "onset_of_direct_absorption_at_1_per_μm_eV": 5.35, "onset_above_band_gap_eV": 0.11, "onset_of_direct_absorption_at_10_per_μm_eV": 6.08, "direct_absorption_at_589_nm_per_μm": 0, "efficiency_of_an_ideal_solar_cell_0.5_μm_thick_by_direct_absorption_percent": 0.0}, "ground_state": {"method": "r²SCAN", "program": "dft", "energy_above_hull_meV_per_atom": 44, "magnetic_order": "none"}, "notes_on_the_results": {"notes": ["Every transition is moved up by 1.50 eV, which makes the least direct gap 5.30 eV, as in HSE06. The band gap in HSE06 is 5.23 eV, and without phonons nothing is absorbed between the two.", "The transition across r²SCAN's least direct gap, at a point near k = (0.01, 0.48, −0.5), is forbidden or nearly so: its Kane energy 2|p|²/m is under 0.01 eV. The first transition at that point whose mean Kane energy is 1 eV or more lies 0.84 eV higher.", "Some polarisation reaches 1 per μm at 5.32 eV, and at 6.04 eV all of them do, a spread of 0.72 eV. The first polarisation lies along b and the last at 14° from a, 90° apart. In between, the strongest absorption falls back to 1.1 per μm, at 6.03 eV.", "Up to 12 eV, the mean ε₂, smoothed by 0.1 eV, has peaks of 4.8 at 6.3 eV, 6.8 at 7.0 eV and 4.6 at 9.1 eV."]}, "run_times": {"this_property": ["HSE06 single point with band energies (12 atoms, 30 k-points, bands at 8 k-points): 15 s on 16 vCPUs (Intel Xeon).", "r²SCAN single point with independent-particle optics (12 atoms, 96 k-points, 48-point k-mesh for the optics, 82 bands, k·p interpolation between the k-points): 36 s on 4 vCPUs (Intel Xeon).", "r²SCAN single point with independent-particle optics (12 atoms, 96 k-points, 1 k-point for the optics, 23 empty bands): 22 s on 4 vCPUs (Intel Xeon).", "Together these used 7.9 vCPU-minutes."]}}